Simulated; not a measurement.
{"fragment": "C2H6", "formula": "C2H6", "face": "IrAl(110)", "about": "Part of a network of reactions for the thermal atomic layer deposition of IrAl on itself. The slab was cut from the crystal at rev-vdW-DF2's lattice (a = 3.006 Å), and is 6.5 Å thick, with its lowest 50% of atoms held and Al and Ir outermost. In rev-vdW-DF2 it had the lowest surface energy, by only 1 to 3%, of 8 endings of 5 low-index faces that aren't polar, each in its smallest cell, at chemical potentials midway between those of the film's equilibria with its two neighbouring solids. In rev-vdW-DF2's tests of this slab with Cl, CO and an adatom, a finer k-mesh than the energies' moved an energy of adsorption by up to 0.04 eV (2.2%), a wider cell (where the site was the same) by 0.02 eV (1.0%), and more held layers by 0.08 eV (4.1%), where the percentages are of those energies' mean size.", "method": "Plane-wave PAW DFT. rev-vdW-DF2 made the structures and vibrations, from starts that learned potentials proposed, and r²SCAN+rVV10, optB88-vdW and RPBE are single points on those structures. optB88-vdW is close kin to rev-vdW-DF2, so their agreement shows little, and RPBE has no dispersion, so it binds large fragments too weakly. A star marks what is adsorbed. Each fragment is alone in its cell on a clean face, where a film that grows is crowded and rough. Energies are electronic, with no zero-point energy unless they say so. The slab is Al32Ir32, with its lowest 32 atoms held, in a cell of 1.02 nm² by 25 Å, with a dipole correction. Its k-mesh is 2×2 shifted for structures and 3×3 for energies, which are extrapolated from a Gaussian smearing of 0.2 eV. Each energy had a search for lower electronic states. rev-vdW-DF2's also tested for a magnet, and the other methods have spin only where it found one. Free molecules and solids were relaxed in rev-vdW-DF2 too, in cells and meshes of their own, and each method has one cutoff for them and the slab. Atoms count as bonded within 1.22 times the sum of their covalent radii plus 0.1 Å, and hollows of different stacking aren't told apart. Wavenumbers are with the slab held still, so by the reduced mass the stretch of a bond to one of its atoms is too low, by up to about half where that atom is much the lighter.", "search": "The learned potential PET-MAD relaxed 40 starts, which were made by docking it at random sites. It then tried 16 changes to the lowest. Another learned potential relaxed 96 more starts. DFT relaxed 5 of the proposed structures.", "known_errors": ["Against 9 binding energies of H, O and small molecules on Ru, Rh and Ir, derived from measurements, the mean absolute error was 0.33 eV (29% of the mean size) in rev-vdW-DF2, 0.49 (43%) in r²SCAN+rVV10, 0.33 (29%) in optB88-vdW and 0.29 (25%) in RPBE. In rev-vdW-DF2, all of them were too strong. RPBE's error is mostly that of NH₃ and two alkanes, which it binds too weakly or not at all. In rev-vdW-DF2, 7 differences between them of over 0.2 eV (0.61 on average) were 25% off, and 100% had the right sign. So rev-vdW-DF2 missed our pass mark (0.2 eV and 25%, with differences under 50% off and 85% right in sign). Trends between faces are barely tested. No measured case had a halogen, a precursor or a large ligand, or was on Mo or a compound.", "A random 75 early fragments were searched again, about three times as hard and from another seed. In rev-vdW-DF2 that found a state over 0.1 eV lower (3% of a mean formation energy) in 6 of them, by at most 0.8 eV. The larger ones among them had had about 50 to 65 starts on PET-MAD, where later ones have 112."], "adsorption_energy_eV": {"reaction": "C2H6(g) → C2H6*", "rev-vdW-DF2": -0.22, "r²SCAN+rVV10": -0.26, "optB88-vdW": -0.28, "RPBE": 0.12, "range": "0.40 eV, 182% of their mean size (0.06 eV without RPBE)", "signs": "differ, but only by RPBE's"}, "formation_energy_eV": {"reaction": "2 CH4(g) → C2H6* + H2(g)", "rev-vdW-DF2": 0.49, "r²SCAN+rVV10": 0.54, "optB88-vdW": 0.44, "RPBE": 0.95, "range": "0.51 eV, 84% of their mean size (0.10 eV without RPBE)", "signs": "agree"}, "desorption": {"about": "Whole, by detailed balance with an ideal gas, assuming that every collision sticks with no barrier, on 15 sites a nm². It may react sooner. The adsorbate's atoms vibrate harmonically on a rigid slab, with imaginary modes and those under 50 cm⁻¹ raised to that, which understates the entropy of what is loosely bound.", "°C": [200, 300, 400], "rev-vdW-DF2_zero_point_change_on_adsorbing_eV": 0.0, "free_energy_of_adsorption_at_10_Pa_eV": {"rev-vdW-DF2": [0.72, 0.9, 1.09], "r²SCAN+rVV10": [0.68, 0.87, 1.05], "optB88-vdW": [0.67, 0.85, 1.03]}, "log10_rate_constant_per_s": {"rev-vdW-DF2": [11.8, 12.1, 12.2], "r²SCAN+rVV10": [11.4, 11.7, 11.9], "optB88-vdW": [11.3, 11.6, 11.8], "range": [0.5, 0.5, 0.4]}, "unbound_at_this_structure_or_too_weakly_bound_for_a_rate_in": ["RPBE"]}, "in_rev-vdW-DF2": {"bonded": "no bond to the slab", "bonds_to_the_slab_Å": "none, and the nearest contact is 2.75 Å", "own_bonds_Å": {"C1–H2": 1.11, "C1–H3": 1.1, "C1–H4": 1.1, "C1–C5": 1.52, "C5–H6": 1.1, "C5–H7": 1.1, "C5–H8": 1.1}, "bader_charge_e": -0.03, "bader_charges_e": {"C1": 0.03, "H2": -0.02, "H3": -0.01, "H4": -0.01, "C5": 0.03, "H6": -0.01, "H7": -0.01, "H8": -0.02}, "work_function_eV": {"clean": 5.22, "with_it": 5.08}, "largest_move_of_a_slab_atom_Å": 0.01, "wavenumbers_cm-1": "18 34 50 54 91 111 313 793 799 987 1166 1177 1354 1365 1430 1436 1442 1447 2853 2914 2960 2963 2998 3004", "structure_Å": "C1 0.00 0.00 3.52; H2 0.24 0.37 2.50; H3 0.78 -0.73 3.79; H4 0.09 0.86 4.20; C5 -1.39 -0.62 3.56; H6 -1.63 -1.01 4.56; H7 -1.48 -1.45 2.85; H8 -2.17 0.12 3.30"}, "run_times": ["a search for a fragment's poses with the learned potential PET-MAD (72 atoms): 187 s on 16 vCPUs (Intel Xeon).", "relaxations with a learned potential, and not DFT (72 atoms): 12 s on one shared H100.", "rev-vdW-DF2 relaxation of a slab, 6 runs (64 to 72 atoms): 18 to 253 s each on 16 vCPUs (AMD EPYC, Intel Xeon).", "rev-vdW-DF2 single point on a slab, with a search for lower electronic states, 3 runs (64 to 72 atoms): 13 to 169 s each on 16 vCPUs (AMD EPYC).", "r²SCAN+rVV10 single point on a slab, with a search for lower electronic states, 2 runs (64 to 72 atoms): 79 to 107 s each on 16 vCPUs (AMD EPYC).", "optB88-vdW single point on a slab, with a search for lower electronic states, 2 runs (64 to 72 atoms): 30 to 39 s each on 16 vCPUs (AMD EPYC).", "RPBE single point on a slab, with a search for lower electronic states, 2 runs (64 to 72 atoms): 19 to 28 s each on 16 vCPUs (AMD EPYC).", "rev-vdW-DF2 force constants of an adsorbate by finite differences in the DFT code, 2 runs (72 atoms): 342 to 1,002 s each on 16 vCPUs (Intel Xeon)."]}